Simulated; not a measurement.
{"formula": "Tl5RhO4", "space_group": "C2/m", "property": "band gap", "method": {"name": "HSE06, without phonons or spin–orbit coupling, but for the values that name the coupling", "program": "dft", "known_error": "In our tests HSE06 closed several narrow gaps, of up to 0.3 eV, and an optical one of 0.75 eV. A zero can also be false where the real crystal has a lower symmetry."}, "notes": ["The calculation keeps the crystal's symmetry, so it could miss a gap that needs orbitals or charges to order, or atoms to pair."], "values": {"band_gap_eV": 0.0, "band_gap_with_spin_orbit_eV": 0.0}, "structure": {"cell": {"a": 15.693, "b": 3.275, "c": 7.448, "beta": 101.75}, "sites": [["Tl", "2a", 0, 0, 0], ["Tl", "4i", 0.3393, 0, 0.1933], ["Tl", "4i", 0.3443, 0, 0.6717], ["Rh", "2c", 0, 0, 0.5], ["O", "4i", 0.1332, 0, 0.554], ["O", "4i", 0.4991, 0, 0.3271]], "relaxed_in": "r²SCAN+rVV10", "starting_structure": "a calculated one from the Alexandria database"}, "ground_state": {"method": "r²SCAN+rVV10", "program": "dft", "energy_above_hull_meV_per_atom": 23, "band_gap_eV": 0.0, "band_gap_with_spin_orbit_eV": 0.0, "magnetic_order": "none"}, "notes_on_the_results": {"notes": ["The valence and conduction bands overlap, by at least 0.42 eV.", "When HSE06 is made self-consistent with spin–orbit coupling, any gap is still under 0.05 eV."]}, "run_times": {"this_property": ["HSE06 single point with band energies (10 atoms, 96 k-points, bands at 11 k-points): 53 s on 16 vCPUs (Intel Xeon).", "HSE06 single point (10 atoms, 96 k-points): 32 s on 16 vCPUs (Intel Xeon).", "HSE06+SOC single point with band energies (10 atoms, 96 k-points, bands at 4 k-points): 8.3 min on 32 vCPUs (Intel Xeon).", "Together these used 4.8 vCPU-hours."]}}